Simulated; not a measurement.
{"formula": "CaPt4In", "space_group": "F-43m", "property": "orbital make-up of the electronic states", "method": {"name": "r²SCAN, with Löwdin's projections of the states", "program": "our DFT code", "known_error": "In our tests on 61 crystals, our DFT code and VASP agreed within 0.05 eV on a centre and 1 point on a share nine times in ten, but another choice of orbitals often changes a share by 10 to 60% of itself, and typically moves a centre by 0.1 eV, or by 0.3 for an early metal's d and 0.7 for a metal's p."}, "notes": ["Our DFT code projects the states on free atoms' orbitals, made orthogonal by Löwdin's method, and our own script averages over energy, so counts and shares are approximate.", "A shell's centre is the mean energy of the middle 80% of its filled states, over all its element's atoms, and its marks are the means around their 10% and 90% points. Its count includes its share of the bonds, so a formally empty shell has one too.", "Energies are from the Fermi level, and states are counted down to −12 eV, or −17 for In 5s and In 5p. A shell may have gaps between its marks, so its centre is a mean and needn't be a level. Weight in a distant band can pull a mark far out, and the centre too.", "Densities of states are of both spins, and are converged to about 5%, except beside narrow peaks and in dips. Those at the Fermi level are averaged over about 0.1 eV, so beside a steep edge they take in its tail.", "The rest of the states lies in shells that aren't named, such as most elements' outer s, or in no orbital, as between the atoms. Most metals' empty p shells aren't projected on, so their neighbours' counts and shares take in part of that weight.", "The empty d shell of Ca is projected on for the shares, and not for the counts.", "The d shell of Ca is wide enough to take in part of the neighbours' states, so its weight at the Fermi level can be too high.", "These states are calculated without spin–orbit coupling, which would split In 5p and Pt 5d."], "structure": {"cell": {"a": 7.593}, "sites": [["Ca", "4a", 0, 0, 0], ["Pt", "16e", 0.6246, 0.6246, 0.6246], ["In", "4c", 0.25, 0.25, 0.25]], "relaxed_in": "r²SCAN", "starting_structure": "a calculated one from the Alexandria database"}, "values": {"filled_shells": {"Pt 5d": {"electrons_per_atom": 9.0, "centre_eV": -3.21, "lower_mark_eV": -5.5, "upper_mark_eV": -1.1}, "In 5s": {"electrons_per_atom": 1.5, "centre_eV": -5.01, "lower_mark_eV": -7.7, "upper_mark_eV": -0.5}, "In 5p": {"electrons_per_atom": 1.9, "centre_eV": -4.01, "lower_mark_eV": -6.3, "upper_mark_eV": -1.3}}, "states_at_the_fermi_level_per_eV_per_atom": 0.35, "mean_states_per_eV_per_atom_in_ranges_from_the_fermi_level": {"−1.5 to 0 eV": 0.8, "−0.3 to 0 eV": 0.42, "0 to 0.3 eV": 0.32, "0 to 1.5 eV": 0.37}, "shares_at_the_fermi_level_percent": {"Pt 5d": 63, "In 5p": 7, "In 5s": 6, "Ca 3d": 4, "the rest": 20}, "states_at_the_fermi_level_per_eV_per_atom_of_its_element": {"Ca 3d": 0.082, "Pt 5d": 0.33, "In 5s": 0.12, "In 5p": 0.15}}, "ground_state": {"method": "r²SCAN", "program": "our DFT code", "energy_above_hull_meV_per_atom": 41, "magnetic_order": "none"}, "notes_on_the_results": {"notes": ["Within 1.5 eV of the Fermi level the density of states, per eV and atom and averaged over about 0.1 eV, is highest (1.70) at the lower end of that range. Within 1.5 eV of the Fermi level it is lowest (0.24) at +1.30 eV."]}, "run_times": {"this_property": ["Our DFT code, r²SCAN single point with density of states, 2 runs (6 atoms, 8×8×8 k-mesh, 15×15×15 k-mesh for the density of states): 27 s each on 4 vCPUs (AMD EPYC).", "Of these, the runs added for the analysis of the shells (methods run: r²SCAN) used 1.8 vCPU-minutes.", "Of these, the runs added for the analysis of the Fermi level (methods run: r²SCAN) used 1.8 vCPU-minutes.", "A calculation may also rest on runs that weren't added for it."]}}